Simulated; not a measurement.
{"formula": "Sr3Cu2Sc2O5S2", "space_group": "I4/mmm", "property": "relaxed structure and ground state", "method": {"name": "SCAN", "program": "VASP 6.6.1", "in_general": "The crystal is relaxed with density functional theory in VASP, a plane-wave PAW code, using SCAN, a meta-GGA functional, with spin. DFT starts from a learned potential's guess (PET-MAD or PET-OMat) where that lies near the starting structure, and from the starting structure too where the guess goes far. A few collinear magnetic orders are tried wherever a moment survives, and the relaxation keeps the starting symmetry unless such an order lowers it. All this is at 0 K, for perfectly ordered crystals, without zero-point energy, spin–orbit coupling, a Hubbard U or long-range dispersion forces. VASP gives the energies, forces and stresses, and our own optimiser moves the atoms and the cell, with the stress corrected for the finite cutoff."}, "values": {"volume_Å3_per_atom": 15.18, "density_g_per_cm3": 4.88, "formation_energy_eV_per_atom": -2.661, "band_gap_eV": 2.22, "least_direct_gap_eV": 2.22, "magnetic_order": "none"}, "structure": {"cell": {"a": 4.056, "c": 25.835}, "sites": [["Sr", "2a", 0, 0, 0], ["Sr", "4e", 0, 0, 0.1449], ["Cu", "4d", 0, 0.5, 0.25], ["Sc", "4e", 0, 0, 0.4236], ["O", "2b", 0, 0, 0.5], ["O", "8g", 0, 0.5, 0.0866], ["S", "4e", 0, 0, 0.3008]], "relaxed_in": "SCAN", "starting_structure": "a measured one from the Crystallography Open Database", "before_relaxation": {"space_group": "I4/mmm", "cell": {"a": 4.076, "c": 25.985}, "sites": [["Sr", "2a", 0, 0, 0], ["Sr", "4e", 0, 0, 0.1431], ["Cu", "4d", 0, 0.5, 0.25], ["Sc", "4e", 0, 0, 0.427], ["O", "2b", 0, 0, 0.5], ["O", "8g", 0, 0.5, 0.087], ["S", "4e", 0, 0, 0.305]]}}, "measured": ["Measured at an unlisted temperature: a = 4.076 Å and c = 25.985 Å (Otzschi et al., Journal of Low Temperature Physics 117, 729, 1999; COD 1521707). The relaxed volume is 1.6% smaller. In the measured cell, the relaxed fractional coordinates put every atom within 0.11 Å of its measured place."], "notes_on_the_results": {"notes": ["Relaxed Sr₃Cu₂Sc₂O₅S₂: space group I4/mmm, 14 atoms in the primitive cell, 15.18 Å³ per atom, 4.88 g/cm³", "Neighbours: Sr1 has 12 O (4 at 2.87 and 8 at 3.02 Å) [SrO₁₂ cuboctahedron]. Sr2 has 4 O at 2.53 Å and 4 S at 3.19 Å. Cu has 4 S at 2.42 Å and 4 Cu at 2.87 Å [CuS₄ tetrahedron, angles 107 to 114°]. Sc has 5 O (1 at 1.97 and 4 at 2.04 Å) and 1 S at 3.17 Å [ScO₅ square pyramid]. O1 has 2 Sc at 1.97 Å (180° apart) and 4 Sr at 2.87 Å. O2 has 2 Sc at 2.04 Å (165° apart) and 4 Sr (2 at 2.53 and 2 at 3.02 Å). S has 4 Cu at 2.42 Å, 1 Sc at 3.17 Å and 4 Sr at 3.19 Å. The shortest Sr–Sc distance is 3.37 Å, Sr–Cu 3.39 Å, Sr–Sr 3.74 Å and Sc–Sc 3.95 Å.", "Formation energy: −2.661 eV per atom, from fcc Sr (space group Fm-3m, ferromagnetic in SCAN, unlike the real metal), fcc Cu (space group Fm-3m), hcp Sc (space group P6_3/mmc, ferromagnetic in SCAN, unlike the real metal), O₂ molecules and orthorhombic S₈ (space group Fddd).", "Magnetism: no moments survive from a start with parallel spins.", "Band gap (SCAN): 2.22 eV, direct, at Γ."]}, "run_times": {"this_calculation": ["VASP, SCAN single point, 2 runs (14 atoms): 5.5 min (25 k-points, spin-polarised, light settings) and 13 min (128 k-points) on 4 vCPUs (AMD EPYC).", "The learned potential PET-OMat, finite-difference Hessian to precondition DFT's relaxation (14 atoms): 8 s on 4 vCPUs (Intel Xeon).", "VASP, SCAN relaxation (14 atoms, 25 k-points, 3 steps): 5.0 min on 16 vCPUs (Intel Xeon).", "VASP, SCAN single point with band energies (14 atoms, 49 k-points, bands at 47 k-points): 6.9 min on 16 vCPUs (AMD EPYC).", "Together these used 4.4 vCPU-hours."]}}